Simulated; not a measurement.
{"formula": "Eu(SCN)2", "space_group": "C2/c", "property": "relaxed structure and formation energy", "method": {"name": "r²SCAN", "program": "dft", "known_error": "On compounds other than oxides and halides in our tests, it missed measured formation enthalpies by 0.06 eV per atom and volumes by 1.6% on average. Its competing phases and elements may have used any of our builds. Put on one zero, their energies agreed within 0.13 meV per atom in nine of ten, but about one magnetic run in fifty ended in another state."}, "notes": ["A learned potential took the relaxation's first steps, and DFT finished it. No distortion of lower symmetry was looked for, except any that an order of spins or orbitals brings, so the crystal may be unstable against one.", "The hull is built from a list of measured and predicted phases of these elements, in the same method. Most of those were relaxed by a learned potential and then loosely by DFT, which in a few left the potential's cell as it was.", "Our list of phases has no other structure of this formula, so none was compared.", "r²SCAN can make the volume of a compound of divalent Eu 5% too small.", "r²SCAN can choose the wrong magnetic order, or give one to a crystal that really has none."], "structure": {"cell": {"a": 9.819, "b": 6.549, "c": 8.029, "beta": 90.67}, "sites": [["Eu", "4e", 0, 0.0933, 0.25], ["C", "8f", 0.1178, 0.361, 0.8963], ["N", "8f", 0.0579, 0.2183, 0.9477], ["S", "8f", 0.2021, 0.4467, 0.3228]], "relaxed_in": "r²SCAN", "before_relaxation": {"source": "a measured one from the Crystallography Open Database", "space_group": "C2/c", "cell": {"a": 9.793, "b": 6.608, "c": 8.157, "beta": 91.58}, "sites": [["Eu", "4e", 0, 0.0977, 0.25], ["C", "8f", 0.1181, 0.3625, 0.898], ["N", "8f", 0.0596, 0.2225, 0.9466], ["S", "8f", 0.2045, 0.4453, 0.3258]]}}, "values": {"formation_energy_eV_per_atom": -0.536, "energy_above_hull_meV_per_atom": 199, "cohesive_energy_eV_per_atom": 5.24, "band_gap_eV": 0.97, "gap_is_direct": false, "least_direct_gap_eV": 0.98, "density_g_per_cm3": 3.45, "volume_Å3_per_atom": 18.44, "magnetic_order": "ferromagnetic", "kind_of_order_is_decided_in_this_method": true, "net_moment_μB_per_formula_unit": 7.0, "dimensions_of_bonding": 3, "is_polar": false, "nearest_neighbours_Å": {"C–N": 1.18, "C–S": 1.62, "Eu–N": 2.63}, "neighbours": {"Eu": "4 N (2 at 2.63 and 2 at 2.64 Å) and 4 S (2 at 3.10 and 2 at 3.14 Å) [EuN₄S₄ square antiprism]", "C": "1 N at 1.18 Å and 1 S at 1.62 Å (N–C–S 179°)", "N": "1 C at 1.18 Å and 2 Eu at 2.63 and 2.64 Å", "S": "1 C at 1.62 Å and 2 Eu at 3.10 and 3.14 Å"}, "shortest_distances_of_other_pairs_Å": {"Eu–C": 3.4}, "lowest_mixture_of_other_formulas": [{"formula": "Eu3S4", "space_group": "I-43d", "share_of_atoms": 0.333, "formation_energy_eV_per_atom": -2.19, "structure_is_from": "the Materials Project"}, {"formula": "N2", "space_group": "Pa-3", "share_of_atoms": 0.286, "formation_energy_eV_per_atom": -0.016, "structure_is_from": "the Materials Project"}, {"formula": "C", "share_of_atoms": 0.286}, {"formula": "S", "share_of_atoms": 0.095}], "energy_above_that_mixture_meV_per_atom": 199}, "measured": ["Measured at an unlisted temperature: a = 9.793 Å, b = 6.608 Å, c = 8.157 Å and β = 91.58° (Wickleder, Zeitschrift für anorganische und allgemeine Chemie 627, 1693, 2001; COD 1532302). The relaxed volume is 2.2% smaller. In the measured cell, the relaxed fractional coordinates put every atom within 0.04 Å of its measured place.", "Measured: volume 18.84 Å³/atom (diffraction)."], "notes_on_the_results": {"notes": ["Through its 4 N and 4 S, Eu shares edges with 2 Eu, and corners with 4 Eu. That count leaves out C.", "The formation energy is relative to distorted bcc Eu (antiferromagnetic in r²SCAN), graphite, N₂ molecules and orthorhombic S₈.", "The relaxed crystal is itself among the listed phases, one from the Materials Project, and the Materials Project or the COD lists a sample in its space group.", "The band gap is indirect, from the zone-boundary point k = (1, 0, 0) to a point near k = (0, 0.5, 0). Both edges of the gap belong to the majority spin. The least direct gap within one spin lies at a point near k = (0.96, 0, 0.19). r²SCAN puts europium's filled 4f states too high, so the real gap may be much wider than r²SCAN's. Here k is in the reciprocal axes of the conventional cell."]}, "run_times": {"relaxation_and_ground_state": ["r²SCAN single point, 8 runs (14 atoms, spin-polarised): from 13 s (48 k-points, light settings) to 18 s (48 k-points) on 4 vCPUs (AMD EPYC), summing to 2.0 min.", "r²SCAN single point, 13 runs (spin-polarised): from 7 s (28 atoms, 24 k-points, light settings) to 63 s (56 atoms, 48 k-points) on 16 vCPUs, summing to 3.6 min.", "r²SCAN relaxation (14 atoms, 75 k-points, spin-polarised, 5 steps): 15 s on 16 vCPUs (AMD EPYC).", "r²SCAN single point with band energies, 2 runs (14 atoms, 192 k-points, spin-polarised): 20 s (bands at 41 k-points) and 29 s (bands at 154 k-points) on 16 vCPUs (AMD EPYC).", "Together these used 83 vCPU-minutes."]}}